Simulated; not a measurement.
{"formula": "La2O3", "space_group": "P-3m1", "property": "a dopant's or impurity's charge states, levels and formation energy", "of": {"defect": "C on O's site", "site": ["O", "1a", 0, 0, 0]}, "series": ["Guests on O's site in La2O3 (P-3m1)", "C on O's site in different crystals"], "results": {"r²SCAN": {"method": {"name": "r²SCAN supercell at one k-point, searched from several starting structures in PBEsol, corrected for its size, and set against HSE06's band edges, with the energies of the states that are stable or nearly so from a larger supercell of 120 atoms", "program": "VASP 6.6.1 for the supercells and the alignment of the band edges, and our DFT code for the host's permittivities, gap in HSE06 and competing phases, with our own scripts for the search, the relaxations and the size correction", "known_error": "As it's run here, against 16 measured levels of s and p elements on a site (12 in Si or Ge), this method was 0.09 eV off on average, or 7% of the gap (34% at worst), where guessing mid-gap is 31% off. That passed our mark. It gave no value for 2 more. The tests of the method as it's run here weren't blind: the calculation, and our rules for which values count, were refined after results on those cases had been seen, though nothing was fitted to them. Formation energies were checked only for 8 interstitial 3d metals in Si, and were 0.43 eV (16%) from measured ones on average, and mostly too low.", "formation_energies": "They are VASP's, all lowered by 0.13 eV, which is our DFT code's difference from it on single points at a charge of +2, each with its own elements. That is because VASP's PAW files here are lighter. At a charge of +6 the shifted energy still lies about 0.26 eV above our DFT code's."}, "values": {"host_band_gap_in_HSE06_eV": 5.28, "stable_charges": [6, 4, 2, 0, -1, -2], "further_charges_may_be_stable": true, "transition_levels": [{"charges": "+6/+4", "above_valence_band_eV": 2.06, "below_conduction_band_eV": 3.22}, {"charges": "+4/+2", "above_valence_band_eV": 2.39, "below_conduction_band_eV": 2.89}, {"charges": "+2/0", "above_valence_band_eV": 2.84, "below_conduction_band_eV": 2.45}, {"charges": "0/-1", "above_valence_band_eV": 2.99, "below_conduction_band_eV": 2.29}, {"charges": "-1/-2", "above_valence_band_eV": 3.67, "below_conduction_band_eV": 1.61}], "formation_energy_with_fermi_level_at_valence_band_top_eV": {"+6": -11.83, "+5": -9.39, "+4": -7.71, "+3": -5.22, "+2": -2.92, "+1": 0.0, "0": 2.75, "-1": 5.74, "-2": 9.42}, "formation_energy_with_fermi_level_in_mid_gap_eV": 2.36, "growth_for_these_energies": {"favours_the_defect": "most", "chemical_potentials_from_elements_at_0_K_eV": {"C": -0.44, "O": -6.02}, "in_equilibrium_with": ["solid La₂C₃O (structure from our own calculations)", "solid La₃CO₂ (structure by analogy)"]}, "unpaired_electrons": {"+6": 0, "+4": 0, "+2": 2, "0": 2, "-1": 1, "-2": 0}, "capture_of_a_carrier": {"charge_before": 0, "captures": "hole", "zero_phonon_line_eV": 2.75, "relaxation_energy_eV": 1.42, "mean_phonon_energy_meV": null, "huang_rhys_factor": null, "classical_barrier_to_nonradiative_capture_eV": null, "emission_peak_if_radiative_eV": 1.33, "emission_width_at_300_K_eV": null}}, "bader_charges": {"method": "Bader's partition of r²SCAN's density in our DFT code, on VASP's structures and spins, in units of e. They are usually much smaller than formal charges.", "by_the_cell's_charge": {"+6": {"guest": 2.33, "atom_that_it_replaces": -1.44, "nearest_neighbours": [{"element": "O", "count": 3, "mean_charge": -1.3, "in_the_perfect_crystal": -1.37}]}, "+4": {"guest": 1.08, "atom_that_it_replaces": -1.44, "nearest_neighbours": [{"element": "O", "count": 2, "mean_charge": -1.31, "in_the_perfect_crystal": -1.37}]}, "+2": {"guest": -0.09, "atom_that_it_replaces": -1.44, "nearest_neighbours": [{"element": "O", "count": 1, "mean_charge": -1.32, "in_the_perfect_crystal": -1.37}]}, "0": {"guest": -1.27, "atom_that_it_replaces": -1.44, "nearest_neighbours": [{"element": "La", "count": 6, "mean_charge": 2.05, "in_the_perfect_crystal": 2.09}, {"element": "O", "count": 6, "mean_charge": -1.36, "in_the_perfect_crystal": -1.37}]}, "−1": {"guest": -1.68, "atom_that_it_replaces": -1.44, "nearest_neighbours": [{"element": "La", "count": 6, "mean_charge": 2.02, "in_the_perfect_crystal": 2.09}, {"element": "O", "count": 6, "mean_charge": -1.37, "in_the_perfect_crystal": -1.37}]}, "−2": {"guest": -2.04, "atom_that_it_replaces": -1.44, "nearest_neighbours": [{"element": "La", "count": 6, "mean_charge": 1.98, "in_the_perfect_crystal": 2.09}, {"element": "O", "count": 6, "mean_charge": -1.37, "in_the_perfect_crystal": -1.37}]}}}, "second_code": {"method": "Our DFT code repeated the stable states in r²SCAN as single points on VASP's structures and spins, with its own PAW files and its own energies of the elements. It then searched each for a lower electronic state, with the spin free and the atoms held. The structures, the band edges, any change in a larger supercell and any hydrogen-like estimate are taken from the first calculation, so those aren't checked.", "levels_above_valence_band": {"(+6/+4)": {"VASP_eV": 2.06, "dft_eV": 2.14, "difference_as_percent_of_the_gap": 1.6}, "(+4/+2)": {"VASP_eV": 2.39, "dft_eV": 2.44, "difference_as_percent_of_the_gap": 0.9}, "(+2/0)": {"VASP_eV": 2.84, "dft_eV": 2.87, "difference_as_percent_of_the_gap": 0.5}, "(0/−1)": {"VASP_eV": 2.99, "dft_eV": 2.98, "difference_as_percent_of_the_gap": -0.3}, "(−1/−2)": {"VASP_eV": 3.67, "dft_eV": 3.64, "difference_as_percent_of_the_gap": -0.7}}, "formation_energy_from_the_elements_in_mid_gap": {"VASP_eV": 8.07, "dft_eV": 7.94, "difference_as_percent": -1.6}, "search_by_charge": {"+6": "It found no state more than 0.05 eV lower.", "+4": "It found no state more than 0.05 eV lower.", "+2": "It found no state more than 0.05 eV lower.", "0": "It found no state more than 0.05 eV lower.", "−1": "It found no state more than 0.05 eV lower.", "−2": "It found no state more than 0.05 eV lower."}}, "g0w0": {"method": "Our DFT code ran G₀W₀ from r²SCAN, without spin–orbit coupling, on the host's own cell, with a k-mesh of 5×5×4, and on the defect's closed shells, with the supercell's 60 sites and one k-point. A closed shell's quasiparticle gives the level with the atoms held, and our own code corrects that for the cell's size, taking its charge as a point. VASP's energy of the relaxation that follows is added where an electron leaves, and subtracted where one arrives. A level that takes several electrons at once is the mean of its steps. These levels weren't converged in the cell's size or checked against measurements, and a d or f level can depend strongly on the functional from which G₀W₀ starts.", "host's_gap_eV": 5.56, "levels": {"(+6/+4)": {"r²SCAN's_level_as_percent_of_HSE06's_gap": 39, "G₀W₀'s_level_above_its_valence_band_eV": 1.98, "as_percent_of_its_gap": 36, "steps": [{"from_charge": 6, "to_charge": 5, "G₀W₀'s_level_with_the_atoms_held_eV": 4.43, "change_in_a_larger_supercell_eV": -0.31}, {"from_charge": 4, "to_charge": 5, "G₀W₀'s_level_with_the_atoms_held_eV": -0.49, "r²SCAN's_relaxation_energy_eV": 1.65, "change_in_a_larger_supercell_eV": 0.09}]}, "(−1/−2)": {"r²SCAN's_level_as_percent_of_HSE06's_gap": 70, "G₀W₀'s_level_above_its_valence_band_eV": 3.73, "as_percent_of_its_gap": 67, "steps": [{"from_charge": -2, "to_charge": -1, "G₀W₀'s_level_with_the_atoms_held_eV": 3.02, "r²SCAN's_relaxation_energy_eV": 0.69, "change_in_a_larger_supercell_eV": 0.03}]}}}}, "HSE06": {"method": {"name": "HSE06 supercell at one k-point, with the atoms relaxed from where r²SCAN left them after a search in PBEsol, and corrected for its size, with r²SCAN's changes of energy in a larger supercell of 120 atoms", "program": "Our DFT code, after the semilocal runs in VASP 6.6.1, with our own scripts for the search, the relaxations and the size correction", "known_error": "As it's run here, against 18 measured levels of s and p elements on a site (13 in Si or Ge), this method was 0.08 eV off on average, or 9% of the gap (36% at worst), and mostly too high, where guessing mid-gap is 32% off. That passed our mark. The tests of the method as it's run here weren't blind: the calculation, and our rules for which values count, were refined after results on those cases had been seen, though nothing was fitted to them."}, "values": {"host_band_gap_eV": 5.23, "stable_charges": [6, 4, 2, 1, 0, -1, -2], "further_charges_may_be_stable": true, "transition_levels": [{"charges": "+6/+4", "above_valence_band_eV": 2.26, "below_conduction_band_eV": 2.98}, {"charges": "+4/+2", "above_valence_band_eV": 2.59, "below_conduction_band_eV": 2.65}, {"charges": "+2/+1", "above_valence_band_eV": 2.97, "below_conduction_band_eV": 2.26}, {"charges": "+1/0", "above_valence_band_eV": 2.98, "below_conduction_band_eV": 2.25}, {"charges": "0/-1", "above_valence_band_eV": 3.0, "below_conduction_band_eV": 2.24}, {"charges": "-1/-2", "above_valence_band_eV": 3.61, "below_conduction_band_eV": 1.62}]}}, "DD-RSH-CAM": {"method": {"name": "DD-RSH-CAM supercell at one k-point, with the atoms relaxed from where r²SCAN left them after a search in PBEsol, and corrected for its size, with r²SCAN's changes of energy in a larger supercell of 120 atoms", "program": "Our DFT code, after the semilocal runs in VASP 6.6.1, with our own scripts for the search, the relaxations and the size correction", "known_error": "As it's run here, against 16 measured levels of s and p elements on a site (13 in Si or Ge), this method was 0.10 eV off on average, or 10% of the gap (42% at worst), and mostly too high, where guessing mid-gap is 31% off. That passed our mark. It gave no value for 2 more. The tests of the method as it's run here weren't blind: the calculation, and our rules for which values count, were refined after results on those cases had been seen, though nothing was fitted to them."}, "values": {"host_band_gap_eV": 6.23, "stable_charges": [6, 4, 2, 0, -1, -2], "further_charges_may_be_stable": true, "transition_levels": [{"charges": "+6/+4", "above_valence_band_eV": 3.09, "below_conduction_band_eV": 3.14}, {"charges": "+4/+2", "above_valence_band_eV": 3.37, "below_conduction_band_eV": 2.86}, {"charges": "+2/0", "above_valence_band_eV": 3.72, "below_conduction_band_eV": 2.51}, {"charges": "0/-1", "above_valence_band_eV": 3.76, "below_conduction_band_eV": 2.47}, {"charges": "-1/-2", "above_valence_band_eV": 4.37, "below_conduction_band_eV": 1.86}]}}}, "formation_energy_from_the_elements_in_mid_gap": {"about": "The guest comes from its element at 0 K, and any atom that it replaces returns to its own, so no compound limits their chemical potentials. The Fermi level is in the middle of HSE06's gap, and each method has its own lowest charge there. The elements have r²SCAN's structures and magnetic orders in each method, but for weak moments and moves worth under 0.05 eV, and any change that r²SCAN found in a larger supercell is added in each. Unless it's noted otherwise, the r²SCAN and rev-vdW-DF2 values are VASP's, shifted by our DFT code's difference from it on single points in r²SCAN. The HSE06 value comes from the same code and supercells as its levels, with no dispersion forces. The rev-vdW-DF2 value comes from single points in VASP on r²SCAN's structures and spins, at each charge within 0.5 eV of the lowest in r²SCAN. HSE06's and rev-vdW-DF2's formation energies haven't been checked against measurements.", "r²SCAN": {"program": "VASP, shifted towards our DFT code", "charge": 2, "energy_eV": 7.94}, "HSE06": {"program": "our DFT code", "charge": 2, "energy_eV": 7.57, "by_charge_with_fermi_level_at_valence_band_top_eV": {"+6": -7.36, "+4": -2.84, "+2": 2.34, "+1": 5.31, "0": 8.29, "−1": 11.29, "−2": 14.9}}, "rev-vdW-DF2": {"program": "VASP, shifted towards our DFT code", "charge": 2, "energy_eV": 8.27}, "agreement": {"on_the_sign": "they agree", "spread_eV": 0.7, "spread_as_percent_of_the_mean_size": 9}}, "explaining_quantities": {"about": "These are for the first supercell, and the charges that came out stable, except those whose energy is only an estimate. Each functional relaxes from the last one's structure, and stops once it's predicted to gain under 8 meV more (16 in r²SCAN, after its first step), so distances may be a few hundredths of an Å off its own minimum, or still the last one's. One k-point can split bonds that should be equal, by as much as 6% for a soft centre in a narrow gap, and so a splitting of that size doesn't show a real distortion. A guest's move off its site may be false too. Orbitals are Kohn–Sham ones at the supercell's one k-point, which misses the band edges, and count from that functional's own valence-band top with no correction for the cell's charge, so they aren't transition levels. The nearest atoms needn't all be bonded.", "host_band_edges_on_r²SCAN's_structure_with_the_mean_potentials_aligned": {"r²SCAN": {"valence_band_top_eV": 0.0, "conduction_band_bottom_eV": 4.24}, "HSE06": {"valence_band_top_eV": -0.69, "conduction_band_bottom_eV": 4.59}}, "host_static_permittivity_in_r²SCAN_principal_values": [26.0, 26.0, 26.7], "r²SCAN": {"moments_and_shares": "within VASP's atomic spheres", "nearest_atoms_of_the_replaced_atom_Å": {"La": [2.73, 2.73, 2.73, 2.73, 2.73, 2.73], "O": [3.14, 3.14, 3.14, 3.14, 3.14, 3.14]}, "by_charge": {"+6": {"nearest_atoms_Å": {"O": [1.29, 1.29, 1.29, 3.51, 3.52, 3.52], "La": [2.84, 2.85, 2.85, 3.42, 3.42, 3.42]}, "guest_off_its_site_Å": 0.78, "largest_move_of_a_host_atom_Å": 1.7, "the_cell's_moment_μB": 0, "highest_filled_orbital": {"eV": -0.13, "percent_on_the_guest": 0}, "lowest_empty_orbital": {"eV": 3.72, "percent_on_the_guest": 27}}, "+4": {"nearest_atoms_Å": {"O": [1.31, 1.32, 2.93, 3.29, 3.3, 3.32], "La": [2.74, 2.77, 2.92, 3.05, 3.12, 3.24]}, "guest_off_its_site_Å": 0.39, "largest_move_of_a_host_atom_Å": 1.83, "the_cell's_moment_μB": 0, "highest_filled_orbital": {"eV": 0.13, "percent_on_the_guest": 20}, "lowest_empty_orbital": {"eV": 3.0, "percent_on_the_guest": 38}}, "+2": {"nearest_atoms_Å": {"O": [1.32, 3.1, 3.1, 3.11, 3.15, 3.15], "La": [2.79, 2.79, 2.83, 2.86, 2.9, 2.99]}, "guest_off_its_site_Å": 0.05, "largest_move_of_a_host_atom_Å": 1.88, "the_cell's_moment_μB": 2, "moment_on_the_guest_μB": 0.64, "highest_filled_orbital": {"eV": 1.48, "percent_on_the_guest": 44}, "lowest_empty_orbital": {"eV": 3.11, "percent_on_the_guest": 32}}, "0": {"no_atom_moved_in_this_functional": true, "nearest_atoms_Å": {"La": [2.77, 2.78, 2.78, 2.78, 2.8, 2.8], "O": [3.12, 3.12, 3.14, 3.15, 3.18, 3.18]}, "guest_off_its_site_Å": 0.0, "largest_move_of_a_host_atom_Å": 0.07, "the_cell's_moment_μB": 2, "moment_on_the_guest_μB": 0.75, "highest_filled_orbital": {"eV": 1.64, "percent_on_the_guest": 50}, "lowest_empty_orbital": {"eV": 2.63, "percent_on_the_guest": 43}}, "-1": {"nearest_atoms_Å": {"La": [2.72, 2.72, 2.72, 2.72, 2.72, 2.72], "O": [3.2, 3.2, 3.2, 3.2, 3.2, 3.21]}, "guest_off_its_site_Å": 0.0, "largest_move_of_a_host_atom_Å": 0.07, "the_cell's_moment_μB": 1, "moment_on_the_guest_μB": 0.36, "highest_filled_orbital": {"eV": 2.01, "percent_on_the_guest": 46}, "lowest_empty_orbital": {"eV": 3.09, "percent_on_the_guest": 39}}, "-2": {"nearest_atoms_Å": {"La": [2.67, 2.67, 2.67, 2.68, 2.68, 2.68], "O": [3.23, 3.23, 3.24, 3.24, 3.24, 3.24]}, "guest_off_its_site_Å": 0.0, "largest_move_of_a_host_atom_Å": 0.1, "the_cell's_moment_μB": 0, "highest_filled_orbital": {"eV": 2.5, "percent_on_the_guest": 44}, "lowest_empty_orbital": {"eV": 4.35, "percent_on_the_guest": 0}}}}, "HSE06": {"moments_and_shares": "Hirshfeld's and Voronoi's, in our DFT code", "nearest_atoms_of_the_replaced_atom_Å": {"La": [2.73, 2.73, 2.73, 2.73, 2.73, 2.73], "O": [3.14, 3.14, 3.14, 3.14, 3.14, 3.14]}, "by_charge": {"+6": {"nearest_atoms_Å": {"O": [1.28, 1.28, 1.28, 3.52, 3.53, 3.53], "La": [2.84, 2.84, 2.84, 3.42, 3.42, 3.42]}, "guest_off_its_site_Å": 0.79, "largest_move_of_a_host_atom_Å": 1.71, "the_cell's_moment_μB": 0, "highest_filled_orbital": {"eV": -0.15, "percent_on_the_guest": 0}, "lowest_empty_orbital": {"eV": 4.86, "percent_on_the_guest": 16}}, "+4": {"nearest_atoms_Å": {"O": [1.3, 1.31, 2.94, 3.29, 3.3, 3.33], "La": [2.74, 2.77, 2.93, 3.05, 3.13, 3.24]}, "guest_off_its_site_Å": 0.39, "largest_move_of_a_host_atom_Å": 1.83, "the_cell's_moment_μB": 0, "highest_filled_orbital": {"eV": 0.16, "percent_on_the_guest": 31}, "lowest_empty_orbital": {"eV": 4.21, "percent_on_the_guest": 42}}, "+2": {"nearest_atoms_Å": {"O": [1.32, 3.1, 3.11, 3.12, 3.15, 3.16], "La": [2.79, 2.79, 2.82, 2.86, 2.9, 2.99]}, "guest_off_its_site_Å": 0.04, "largest_move_of_a_host_atom_Å": 1.88, "the_cell's_moment_μB": 2, "moment_on_the_guest_μB": 0.99, "highest_filled_orbital": {"eV": 1.61, "percent_on_the_guest": 55}, "lowest_empty_orbital": {"eV": 4.12, "percent_on_the_guest": 46}}, "+1": {"nearest_atoms_Å": {"O": [1.43, 3.16, 3.2, 3.21, 3.25, 3.26], "La": [2.73, 2.73, 2.74, 2.76, 2.85, 3.0]}, "guest_off_its_site_Å": 0.18, "largest_move_of_a_host_atom_Å": 1.61, "the_cell's_moment_μB": 1, "moment_on_the_guest_μB": 0.53, "highest_filled_orbital": {"eV": 2.38, "percent_on_the_guest": 54}, "lowest_empty_orbital": {"eV": 4.44, "percent_on_the_guest": 49}}, "0": {"no_atom_moved_in_this_functional": true, "nearest_atoms_Å": {"La": [2.78, 2.78, 2.78, 2.78, 2.8, 2.8], "O": [3.12, 3.12, 3.15, 3.15, 3.18, 3.18]}, "guest_off_its_site_Å": 0.0, "largest_move_of_a_host_atom_Å": 0.07, "the_cell's_moment_μB": 2, "highest_filled_orbital": {"eV": 1.83, "percent_on_the_guest": 65}, "lowest_empty_orbital": {"eV": 3.62, "percent_on_the_guest": 59}}, "-1": {"nearest_atoms_Å": {"La": [2.73, 2.73, 2.73, 2.73, 2.73, 2.73], "O": [3.2, 3.2, 3.2, 3.2, 3.2, 3.2]}, "guest_off_its_site_Å": 0.0, "largest_move_of_a_host_atom_Å": 0.07, "the_cell's_moment_μB": 1, "moment_on_the_guest_μB": 0.61, "highest_filled_orbital": {"eV": 2.31, "percent_on_the_guest": 62}, "lowest_empty_orbital": {"eV": 4.13, "percent_on_the_guest": 58}}, "-2": {"nearest_atoms_Å": {"La": [2.67, 2.67, 2.67, 2.67, 2.67, 2.68], "O": [3.24, 3.23, 3.24, 3.24, 3.24, 3.24]}, "guest_off_its_site_Å": 0.0, "largest_move_of_a_host_atom_Å": 0.1, "the_cell's_moment_μB": 0, "highest_filled_orbital": {"eV": 2.76, "percent_on_the_guest": 62}, "lowest_empty_orbital": {"eV": 5.37, "percent_on_the_guest": 3}}}}, "DD-RSH-CAM": {"moments_and_shares": "Hirshfeld's and Voronoi's, in our DFT code", "nearest_atoms_of_the_replaced_atom_Å": {"La": [2.73, 2.73, 2.73, 2.73, 2.73, 2.73], "O": [3.14, 3.14, 3.14, 3.14, 3.14, 3.14]}, "by_charge": {"+6": {"nearest_atoms_Å": {"O": [3.52, 3.52, 3.52], "La": [2.84, 2.84, 2.84, 3.4, 3.41, 3.41]}, "guest_off_its_site_Å": 0.76, "largest_move_of_a_host_atom_Å": 1.73, "the_cell's_moment_μB": 0, "highest_filled_orbital": {"eV": -0.18, "percent_on_the_guest": 0}, "lowest_empty_orbital": {"eV": 5.99, "percent_on_the_guest": 9}}, "+4": {"nearest_atoms_Å": {"O": [1.29, 1.29, 2.95, 3.29, 3.29, 3.33], "La": [2.73, 2.77, 2.92, 3.05, 3.12, 3.22]}, "guest_off_its_site_Å": 0.38, "largest_move_of_a_host_atom_Å": 1.85, "the_cell's_moment_μB": 0, "highest_filled_orbital": {"eV": 0.24, "percent_on_the_guest": 36}, "lowest_empty_orbital": {"eV": 5.43, "percent_on_the_guest": 40}}, "+2": {"nearest_atoms_Å": {"O": [1.32, 3.11, 3.11, 3.12, 3.16, 3.16], "La": [2.79, 2.8, 2.82, 2.86, 2.9, 2.98]}, "guest_off_its_site_Å": 0.04, "largest_move_of_a_host_atom_Å": 1.89, "the_cell's_moment_μB": 2, "moment_on_the_guest_μB": 1.02, "highest_filled_orbital": {"eV": 1.74, "percent_on_the_guest": 57}, "lowest_empty_orbital": {"eV": 5.27, "percent_on_the_guest": 45}}, "0": {"nearest_atoms_Å": {"La": [2.79, 2.79, 2.79, 2.79, 2.81, 2.81], "O": [3.12, 3.12, 3.15, 3.15, 3.19, 3.19]}, "guest_off_its_site_Å": 0.0, "largest_move_of_a_host_atom_Å": 0.08, "the_cell's_moment_μB": 2, "moment_on_the_guest_μB": 1.28, "highest_filled_orbital": {"eV": 2.17, "percent_on_the_guest": 67}, "lowest_empty_orbital": {"eV": 4.8, "percent_on_the_guest": 58}}, "-1": {"nearest_atoms_Å": {"La": [2.73, 2.73, 2.74, 2.74, 2.74, 2.74], "O": [3.2, 3.2, 3.2, 3.2, 3.2, 3.2]}, "guest_off_its_site_Å": 0.0, "largest_move_of_a_host_atom_Å": 0.07, "the_cell's_moment_μB": 1, "moment_on_the_guest_μB": 0.62, "highest_filled_orbital": {"eV": 2.63, "percent_on_the_guest": 63}, "lowest_empty_orbital": {"eV": 5.28, "percent_on_the_guest": 57}}, "-2": {"nearest_atoms_Å": {"La": [2.68, 2.68, 2.67, 2.68, 2.68, 2.68], "O": [3.24, 3.24, 3.24, 3.24, 3.24, 3.24]}, "guest_off_its_site_Å": 0.0, "largest_move_of_a_host_atom_Å": 0.11, "the_cell's_moment_μB": 0, "highest_filled_orbital": {"eV": 3.07, "percent_on_the_guest": 63}, "lowest_empty_orbital": {"eV": 6.39, "percent_on_the_guest": 3}}}}}, "structure": {"host": {"relaxed_in": "r²SCAN", "relaxed_by": "our DFT code", "cell": {"a": 3.935, "c": 6.127}, "sites": [["La", "2d", "1/3", "2/3", 0.2462], ["O", "1a", 0, 0, 0], ["O", "2d", "1/3", "2/3", 0.6461]], "starting_structure": "a calculated one from the Materials Project"}, "defect_in_r²SCAN": {"supercell_vectors_Å": [[7.871, 0.0, -6.127], [-3.935, 6.816, -6.127], [3.935, 6.816, 6.127]], "the_16_nearest_atoms_from_the_guest_by_charge_Å": {"+6": [["O", -0.01, -1.29, 0.01], ["O", 1.12, 0.63, 0.0], ["O", -1.11, 0.65, 0.0], ["La", -2.43, -1.38, 0.52], ["La", 0.02, 2.8, 0.52], ["La", 2.41, -1.41, 0.52], ["La", 0.01, -2.43, -2.4], ["La", -2.12, 1.21, -2.4], ["La", 2.11, 1.23, -2.4], ["O", 1.91, -1.07, -2.75], ["O", -1.88, -1.11, -2.76], ["O", -0.03, 2.19, -2.75], ["O", -0.01, 2.22, 2.84], ["O", 1.93, -1.1, 2.84], ["O", -1.92, -1.12, 2.84], ["O", 1.94, -3.45, -0.65]], "+4": [["O", 0.03, 1.29, -0.25], ["O", -1.11, -0.58, -0.4], ["La", 2.33, 1.02, -1.03], ["La", 0.21, -2.56, -1.03], ["La", -2.34, 1.47, -0.96], ["O", 2.03, -1.19, -1.74], ["La", -2.0, -1.17, 1.98], ["La", 2.1, -1.16, 1.99], ["La", 0.07, 2.51, 2.05], ["O", -1.88, 1.17, 2.44], ["O", 0.07, -2.16, 2.49], ["O", 1.92, 1.16, 2.45], ["O", -1.82, -3.47, 0.36], ["O", -1.9, 1.17, -3.25], ["O", 3.95, -0.09, 0.37], ["O", -4.0, 0.15, 0.26]], "+2": [["O", -0.94, -0.58, -0.73], ["La", 2.02, -1.15, 1.54], ["La", 2.02, 1.1, -1.58], ["La", -2.04, -1.19, 1.56], ["La", 0.02, 2.36, 1.61], ["La", -2.06, 1.41, -1.48], ["La", 0.15, -2.6, -1.47], ["O", 1.91, 1.12, 2.17], ["O", -0.01, -2.28, 2.1], ["O", -1.97, 1.12, 2.13], ["O", 0.03, 2.23, -2.22], ["O", 1.97, -1.22, -2.14], ["O", 3.89, 0.03, 0.01], ["O", -1.88, 3.42, -0.05], ["O", -3.91, -0.03, -0.15], ["O", 1.96, 3.43, 0.0]], "0": [["La", 2.0, -1.14, 1.55], ["La", -2.0, 1.14, -1.55], ["La", 0.02, 2.31, 1.55], ["La", -0.03, -2.31, -1.55], ["La", -2.02, -1.17, 1.55], ["La", 2.02, 1.17, -1.55], ["O", -1.94, 1.12, 2.17], ["O", 1.94, -1.12, -2.17], ["O", -0.01, -2.26, 2.19], ["O", 0.0, 2.26, -2.19], ["O", -1.98, -1.14, -2.22], ["O", 1.98, 1.14, 2.22], ["O", -1.97, 3.41, 0.0], ["O", 1.97, -3.41, 0.0], ["O", 3.94, 0.02, 0.01], ["O", 1.97, 3.41, -0.01]], "-1": [["La", -1.95, -1.13, 1.52], ["La", 0.0, -2.26, -1.52], ["La", -0.01, 2.26, 1.52], ["La", 1.95, 1.14, -1.51], ["La", 1.96, -1.12, 1.52], ["La", -1.96, 1.13, -1.51], ["O", -1.98, -1.15, -2.23], ["O", 1.99, -1.14, -2.23], ["O", 0.01, -2.29, 2.23], ["O", -0.01, 2.3, -2.23], ["O", -1.99, 1.14, 2.23], ["O", 1.99, 1.16, 2.23], ["O", -1.96, -3.43, 0.01], ["O", 1.99, -3.41, -0.01], ["O", -3.95, -0.01, 0.0], ["O", 1.96, 3.43, -0.01]], "-2": [["La", 1.91, -1.09, 1.5], ["La", -1.9, -1.12, 1.5], ["La", -0.01, 2.21, 1.5], ["La", 1.91, 1.12, -1.51], ["La", -1.92, 1.1, -1.51], ["La", 0.01, -2.21, -1.51], ["O", -2.02, 1.15, 2.24], ["O", -2.01, -1.18, -2.24], ["O", 2.01, 1.18, 2.24], ["O", 2.03, -1.15, -2.25], ["O", -0.01, 2.33, -2.25], ["O", 0.02, -2.33, 2.25], ["O", -2.0, 3.43, 0.01], ["O", 1.97, 3.45, -0.02], ["O", 3.97, 0.02, 0.01], ["O", -1.97, -3.45, 0.0]]}}}, "notes": {"on all the methods": ["Charges from +6 to −2 were calculated, in a supercell of 60 atoms whose images lie 10.0 Å apart. There, at one mean-value k-point, away from Γ, VASP relaxed 188 defect structures with PBEsol, and then, with r²SCAN, the best at each charge that the defect held. A relaxation stops, often at its first step in the second functional, once it is predicted to gain under 4 meV more in the first or 8 meV in the second (16 after its first step), and that gain is counted. One that runs out of steps may have up to 50 meV left. The size correction (after Kumagai and Oba) uses a static permittivity of 26 to 27 by axis. Of the structures in PBEsol, 80 began from random distortions on the reported site, at charges of +6, +4, +3, +2, +1, 0, −1 and −2, and two of these came to no usable end. Where PBEsol left other forms near the best there, the lowest few were relaxed in r²SCAN too. Last, 15 in PBEsol began from the best structure of a nearby charge. That stage, with its finds carried to nearby charges, lowered the first supercell's own state by 0.26 eV at +6 and 0.12 eV at +4. Since the first supercell's size can decide between close structures, four more of them, at charges of +6 and +4, were relaxed in r²SCAN in a larger one too. For the charge +6 such a structure lies 0.24 eV (5% of HSE06's gap) below the earlier choice there, and 0.26 eV above it in the first supercell. It takes that one's place in both cells. For the charge +4 such a structure lies 0.13 eV (2% of HSE06's gap) below the earlier choice there, and 0.12 eV above it in the first supercell. It takes that one's place in both cells. A structure that was replaced didn't go on to the hybrids, in which it could be the lower. Each of two sites of O had its own search through the charges. The numbers here are for the site O1, on which the defect costs least in r²SCAN, to within 0.05 eV, at a charge of 0.", "The levels on the other site are only for information, and are from r²SCAN's energies in the first supercell, counted from HSE06's valence-band top. On O2 it costs 0.20 eV less in mid-gap, and has (+6/+4) at 2.20 eV; (+4/+1) at 2.96 eV; (+1/−1) at 2.96 eV; (−1/−2) at 3.28 eV.", "Only the nearest neighbours are listed, so longer bonds may be left out.", "An element's sites are numbered in the order in which the structure lists them.", "Every value leaves out spin–orbit coupling, which in r²SCAN hardly changes the host's gap.", "The host was relaxed with its symmetry kept. On a coarser k-mesh that both codes took, VASP's gap with the supercell's PAW files differs from our DFT code's in HSE06 by +0.012 eV (+0.2%), and in DD-RSH-CAM by +0.013 eV (+0.2%).", "DD-RSH-CAM's share of exact exchange comes from the electronic permittivity in r²SCAN, and wasn't made self-consistent. Fitted to the screening in the random-phase approximation on r²SCAN's bands, its inverse range is 1.44 Å⁻¹.", "The search can still miss a lower structure. In 91 settled defects of a random sample, twelve further random starting structures at each charge that they held lowered the least energy at some Fermi level by over 0.1 eV in 11, in r²SCAN's first supercell. The median of those falls was 0.4 eV (17% of the gap), and the largest 1.9 eV. Counting unstable charges too, 27 of 424 states fell by over 0.1 eV. This record's values include no such further random structures.", "At a charge of +6 and +4, the stage with random starts replaced the search's earlier state, for a gain of under 0.5 eV. That earlier state may not have gone on to any larger supercell or hybrid, where it could be the lower. ", "To scale any error here, 0.1 eV is 1.9% of this crystal's gap in HSE06. The tests and other runs of ours that the methods' notes cite mostly used earlier builds of the programs."], "on r²SCAN": ["Aligned by the mean electrostatic potential, HSE06's valence-band top lies 0.69 eV below r²SCAN's, and its conduction-band bottom 0.35 eV above r²SCAN's, whose gap is 4.24 eV with the supercell's settings. Unless it is said below, a deep level stays put while those edges move, so its depth changes by that edge's shift.", "With r²SCAN, VASP also relaxed the states that are stable or nearly so in a larger supercell, of 120 atoms whose images lie 13.6 Å apart, and corrected them likewise. That changed their energies by +0.42 eV at +6, +0.11 eV at +5, +0.20 eV at +4, +0.07 eV at +3, +0.06 eV at +2, −0.02 eV at +1, 0.00 eV at 0, −0.01 eV at −1 and +0.02 eV at −2. The results include those changes, while the structures and the relaxation that follows a capture are the first cell's. Any other charge takes the change of the nearest one that was repeated, or of that one's earlier structure where the larger cell chose another. Counting from the valence-band top, and with the structures that the larger cell chose, the first cell alone gave (+6/+4) at 2.17 eV; (+4/+2) at 2.46 eV; (+2/0) at 2.87 eV; (0/−1) at 3.00 eV; (−1/−2) at 3.64 eV. A still larger cell might move (+6/+4) by up to as much again, either way.", "The level (+6/+4) takes more than one electron at once (negative U), and there the charge +5 lies 0.38 eV higher. The level (+4/+2) takes more than one electron at once, but there the charge +3 lies 0.10 eV higher, so near that a negative U isn't shown. The level (+2/0) takes more than one electron at once, but there the charge +1 lies 0.09 eV higher, so near that a negative U isn't shown.", "At a charge of −2, it has 6 La at 2.67 Å and 6 O at 3.24 Å, where O had 6 La at 2.73 Å and 6 O at 3.14 Å. At a charge of −1, with one unpaired electron and 68% of the atoms' spin on one C, it has 6 La at 2.72 Å and 6 O at 3.20 Å, where O had 6 La at 2.73 Å and 6 O at 3.14 Å. At a charge of 0, with two unpaired electrons and 70% of the atoms' spin on one C, it has 6 La at 2.77 to 2.80 Å and 6 O at 3.12 to 3.18 Å, where O had 6 La at 2.73 Å and 6 O at 3.14 Å. At a charge of +2, with two unpaired electrons and 54% of the atoms' spin on one C, it has 6 O at 1.32 to 3.15 Å and 5 La at 2.79 to 2.90 Å, where O had 6 La at 2.73 Å and 6 O at 3.14 Å (of which 1 La is now 2.99 Å away), and one O atom has moved 1.9 Å towards the defect's site. At a charge of +4, it has 6 O at 1.31 to 3.32 Å and 3 La at 2.74 to 2.92 Å, where O had 6 La at 2.73 Å and 6 O at 3.14 Å (of which 3 La are now 3.05 to 3.24 Å away), and lies 0.4 Å off the site, and 2 O atoms have moved 1.7 to 1.8 Å towards the defect's site.", "At a charge of 0 the defect can capture a hole from the valence-band top, which frees 2.75 eV. The atoms then rearrange, by 9.2 amu^½ Å in mass-weighted distance, and give 1.42 eV to phonons, so the emission peaks at 1.33 eV. Of that relaxation, 0.32 eV is the correction for the cell's size, mostly for the ions' polarisation beyond it. The motion and its forces are only those within the cell. An atom moves by 1.5 Å or more, even to the nearest copy of the final structure. Any error in HSE06's gap passes into these energies. So this capture's relaxation probably includes a step from one well to another, which one pair of parabolas doesn't describe, and no phonon energy, Huang–Rhys factor, barrier or width is given. This capture is at the level (+1/0), 2.75 eV above the valence-band top and 2.54 eV below the conduction-band bottom. That isn't among the levels above, since the state at a charge of +1 misses being stable by 0.09 eV where it comes nearest. In that state, with one unpaired electron and 59% of the atoms' spin on one C, it has 6 O at 1.43 to 3.25 Å and 5 La at 2.73 to 2.84 Å, where O had 6 La at 2.73 Å and 6 O at 3.14 Å (of which 1 La is now 3.00 Å away), and one O atom has moved 1.6 Å towards the defect's site. The hole is taken from its band's edge, though by this method it first traps itself in this crystal, by 0.55 eV, which would lower the zero-phonon line by as much. In our tests of an earlier version of this method in GaN, emission peaks were 0.15 to 0.9 eV too low, or 4 to 26% of its gap.", "Much of the conduction-band bottom lies on La, whose 4f levels r²SCAN misplaces, so the defect's levels are less sure than usual. At a charge of +6 the correction for the cell's size is 2.6 eV. It takes the charge as a point, and hasn't been tested here at so high a charge, so what rests on that state is less sure than usual.", "O₂ is taken as no richer than at 1000 K and 1 bar, and all else is at 0 K. With the Fermi level less than 1.97 eV above the valence-band top, or less than 0.58 eV below the conduction-band bottom, its energy is below zero, so it would form until it had pushed the Fermi level back.", "The size correction reaches 2.6 eV in the first supercell, so the energy at a charge of +6 and +5 is less sure. Its structure at a charge of +6 isn't described here, and may differ by bonds that are broken or made. HSE06 often makes so wide a gap too narrow, by a few tenths of an eV or, in the widest, by over 2 eV, so levels may lie further from one edge or both than is given, and one just inside the true gap may be missed. The edges' error also passes into the formation energies of charged states, and of those with a shallow or localised carrier.", "The chemical potentials rest on energies at 0 K in r²SCAN, by our DFT code, of the elements, the host and any competing phases, each relaxed within its symmetry and searched for lower magnetic states in small cells. Those phases were picked from lists of known and predicted crystals by earlier calculations and learned potentials' estimates, so one may have been missed. Unmeasured cells that seem to be only the host with a little of the guest weren't counted.", "The potentials depend on a compound of which our lists have no measured structure. If it isn't really so stable, the defect would usually cost less."], "on HSE06": ["Our DFT code then relaxed the perfect cell and nine of the defect's structures in HSE06, on the same lattice. The perfect cell's atoms moved by up to 0.01 Å, which gained 0.01 eV, and the defect's structures were given the same moves beforehand. The valence-band top and the gap of 5.23 eV are HSE06's by our DFT code for the crystal's own cell, whose atoms were relaxed likewise, but on a k-mesh and with its symmetry kept. That narrowed the gap by 0.05 eV.", "At each structure's end our DFT code searched for a lower electronic state, with the net spin free. The atoms were held in that search, so it can miss a state that is lower only once they have moved. For the states that count it found none more than 0.03 eV lower.", "With r²SCAN, VASP also relaxed the states that are stable or nearly so in a larger supercell, of 120 atoms whose images lie 13.6 Å apart, and corrected them likewise. That changed their energies by +0.42 eV at +6, +0.11 eV at +5, +0.20 eV at +4, +0.07 eV at +3, +0.06 eV at +2, −0.02 eV at +1, 0.00 eV at 0, −0.01 eV at −1 and +0.02 eV at −2. HSE06 wasn't run in that cell, and its energies at those charges are given the same changes. A still larger cell might move a level by up to as much again, either way. Any other charge takes the change of the nearest one that was repeated, or of that one's earlier structure where the larger cell chose another.", "As the Fermi level rises through the gap, the defect's charge goes from +6 to +4, then +2, then +1, then 0, then −1, then −2. (+6/+4) lies 2.26 eV above the valence-band top and 2.98 eV below the conduction-band bottom. It takes more than one electron at once (negative U), and there the charge +5 lies 0.43 eV higher. (+4/+2) lies 2.59 eV above the valence-band top and 2.65 eV below the conduction-band bottom. It takes more than one electron at once, but there the charge +3 lies 0.08 eV higher, so near that a negative U isn't shown. (+2/+1) lies 2.97 eV above the valence-band top and 2.26 eV below the conduction-band bottom. (+1/0) lies 2.98 eV above the valence-band top and 2.25 eV below the conduction-band bottom. (0/−1) lies 3.00 eV above the valence-band top and 2.24 eV below the conduction-band bottom. (−1/−2) lies 3.61 eV above the valence-band top and 1.62 eV below the conduction-band bottom.", "Counting from the valence-band top, the study from r²SCAN's energies, in HSE06's gap of 5.28 eV on r²SCAN's structure, has (+6/+4) at 2.06 eV; (+4/+2) at 2.39 eV; (+2/0) at 2.84 eV; (0/−1) at 2.99 eV; (−1/−2) at 3.67 eV.", "At a charge of −2, it has 6 La at 2.67 Å and 6 O at 3.24 Å, where O had 6 La at 2.73 Å and 6 O at 3.14 Å. At a charge of −1, with one unpaired electron and 61% of the atoms' spin on one C, it has 6 La at 2.73 Å and 6 O at 3.20 Å, where O had 6 La at 2.73 Å and 6 O at 3.14 Å. At a charge of 0, with two unpaired electrons and 63% of the atoms' spin on one C, it has 6 La at 2.78 to 2.80 Å and 6 O at 3.12 to 3.18 Å, where O had 6 La at 2.73 Å and 6 O at 3.14 Å. At a charge of +1, with one unpaired electron and 53% of the atoms' spin on one C, it has 6 O at 1.43 to 3.26 Å and 5 La at 2.73 to 2.85 Å, where O had 6 La at 2.73 Å and 6 O at 3.14 Å (of which 1 La is now 3.00 Å away), and one O atom has moved 1.6 Å towards the defect's site. At a charge of +2, with two unpaired electrons and 50% of the atoms' spin on one C, it has 6 O at 1.32 to 3.16 Å and 5 La at 2.79 to 2.90 Å, where O had 6 La at 2.73 Å and 6 O at 3.14 Å (of which 1 La is now 2.99 Å away), and one O atom has moved 1.9 Å towards the defect's site.", "The defect's own relaxation in HSE06 gained 0.05 eV at +6, 0.03 eV at +5, 0.03 eV at +4, 0.03 eV at +3, 0.01 eV at +2, 0.02 eV at +1, 0.00 eV at 0, 0.02 eV at −1 and 0.02 eV at −2.", "The following capture's numbers are only for information, and aren't settled, since one of its two states isn't counted as stable. At a charge of +3 the defect can capture a hole from the valence-band top, which frees 2.67 eV. Of that relaxation, 0.36 eV is the correction for the cell's size, mostly for the ions' polarisation beyond it. The motion and its forces are only those within the cell. By the forces that set off that motion, the phonons' mean energy is 95 meV, and so the Huang–Rhys factor is 15. That makes the band 0.86 eV wide at half its height in the cold, and 0.88 eV at 300 K. The two states' parabolas cross 0.28 eV up, which is the classical barrier to capture without light. Any error in HSE06's gap passes into these energies. This capture is at the level (+4/+3), 2.67 eV above the valence-band top and 2.57 eV below the conduction-band bottom. That isn't among the levels above, since the state at a charge of +3 misses being stable by 0.08 eV where it comes nearest. In that state, with one unpaired electron and 46% of the atoms' spin on one C, it has 6 O at 1.40 to 3.25 Å and 4 La at 2.73 to 2.91 Å, where O had 6 La at 2.73 Å and 6 O at 3.14 Å (of which 2 La are now 2.97 to 3.03 Å away), and 2 O atoms have moved 1.7 to 1.8 Å towards the defect's site.", "Much of the conduction-band bottom lies on La, whose 4f levels r²SCAN misplaces, so the defect's levels are less sure than usual. At a charge of +6 the correction for the cell's size is 2.5 eV. It takes the charge as a point, and hasn't been tested here at so high a charge, so what rests on that state is less sure than usual.", "The charges +1 and 0 are stable by 0.01 eV at most, which is within this method's error, so they may not all be stable. HSE06 often makes so wide a gap too narrow, by a few tenths of an eV or, in the widest, by over 2 eV, so levels may lie further from one edge or both than is given, and one just inside the true gap may be missed.", "The search can miss holes that are trapped on separate anions, and the hybrid was given a further start for them only where its notes say so, on one choice of atoms. So a state with several holes may lie lower than any here, by some tenths of an eV or more, which would move or add levels on the valence band's side."], "on DD-RSH-CAM": ["Our DFT code then relaxed the perfect cell and nine of the defect's structures in DD-RSH-CAM, on the same lattice. The perfect cell's atoms moved by up to 0.01 Å, which gained 0.03 eV, and the defect's structures were given the same moves beforehand. The valence-band top and the gap of 6.23 eV are DD-RSH-CAM's by our DFT code for the crystal's own cell, whose atoms were relaxed likewise, but on a k-mesh and with its symmetry kept. That narrowed the gap by 0.07 eV. DD-RSH-CAM's share of exact exchange falls from 100% at short range to 22% at long range, which is the inverse of the crystal's electronic permittivity, and is half way between at 0.3 Å.", "At each structure's end our DFT code searched for a lower electronic state, with the net spin free. The atoms were held in that search, so it can miss a state that is lower only once they have moved. For the states that count it found none more than 0.03 eV lower.", "With r²SCAN, VASP also relaxed the states that are stable or nearly so in a larger supercell, of 120 atoms whose images lie 13.6 Å apart, and corrected them likewise. That changed their energies by +0.42 eV at +6, +0.11 eV at +5, +0.20 eV at +4, +0.07 eV at +3, +0.06 eV at +2, −0.02 eV at +1, 0.00 eV at 0, −0.01 eV at −1 and +0.02 eV at −2. DD-RSH-CAM wasn't run in that cell, and its energies at those charges are given the same changes. A still larger cell might move a level by up to as much again, either way. Any other charge takes the change of the nearest one that was repeated, or of that one's earlier structure where the larger cell chose another.", "As the Fermi level rises through the gap, the defect's charge goes from +6 to +4, then +2, then 0, then −1, then −2. (+6/+4) lies 3.09 eV above the valence-band top and 3.14 eV below the conduction-band bottom. It takes more than one electron at once (negative U), and there the charge +5 lies 0.48 eV higher. (+4/+2) lies 3.37 eV above the valence-band top and 2.86 eV below the conduction-band bottom. It takes more than one electron at once (negative U), and there the charge +3 lies 0.10 eV higher. (+2/0) lies 3.72 eV above the valence-band top and 2.51 eV below the conduction-band bottom. It takes more than one electron at once, but there the charge +1 lies 0.04 eV higher, so near that a negative U isn't shown. (0/−1) lies 3.76 eV above the valence-band top and 2.47 eV below the conduction-band bottom. (−1/−2) lies 4.37 eV above the valence-band top and 1.86 eV below the conduction-band bottom.", "Counting from the valence-band top, the study from r²SCAN's energies, in HSE06's gap of 5.3 eV, has (+6/+4) at 2.06 eV; (+4/+2) at 2.39 eV; (+2/0) at 2.84 eV; (0/−1) at 2.99 eV; (−1/−2) at 3.67 eV. That puts (+6/+4) 3.22 eV, (+4/+2) 2.89 eV, (+2/0) 2.45 eV, (0/−1) 2.29 eV and (−1/−2) 1.61 eV below HSE06's conduction-band bottom.", "At a charge of −2, it has 6 La at 2.68 Å and 6 O at 3.24 Å, where O had 6 La at 2.73 Å and 6 O at 3.14 Å. At a charge of −1, with one unpaired electron and 62% of the atoms' spin on one C, it has 6 La at 2.74 Å and 6 O at 3.20 Å, where O had 6 La at 2.73 Å and 6 O at 3.14 Å. At a charge of 0, with two unpaired electrons and 64% of the atoms' spin on one C, it has 6 La at 2.80 Å and 6 O at 3.12 to 3.19 Å, where O had 6 La at 2.73 Å and 6 O at 3.14 Å. At a charge of +2, with two unpaired electrons and 51% of the atoms' spin on one C, it has 6 O at 1.32 to 3.16 Å and 5 La at 2.79 to 2.90 Å, where O had 6 La at 2.73 Å and 6 O at 3.14 Å (of which 1 La is now 2.98 Å away), and one O atom has moved 1.9 Å towards the defect's site. At a charge of +4, it has 6 O at 1.29 to 3.33 Å and 3 La at 2.73 to 2.92 Å, where O had 6 La at 2.73 Å and 6 O at 3.14 Å (of which 3 La are now 3.05 to 3.22 Å away), and lies 0.4 Å off the site, and 2 O atoms have moved 1.7 to 1.8 Å towards the defect's site.", "The defect's own relaxation in DD-RSH-CAM gained 0.13 eV at +6, 0.10 eV at +5, 0.10 eV at +4, 0.07 eV at +3, 0.03 eV at +2, 0.03 eV at +1, 0.01 eV at 0, 0.03 eV at −1 and 0.03 eV at −2.", "The following capture's numbers are only for information, and aren't settled, since one of its two states isn't counted as stable. At a charge of +2 the defect can capture a hole from the valence-band top, which frees 3.26 eV. The atoms then rearrange, by 10.5 amu^½ Å in mass-weighted distance, and give 1.81 eV to phonons, so the emission peaks at 1.45 eV. Of that relaxation, 0.38 eV is the correction for the cell's size, mostly for the ions' polarisation beyond it. The motion and its forces are only those within the cell. An atom moves by 1.5 Å or more, even to the nearest copy of the final structure. Any error in DD-RSH-CAM's gap passes into these energies. So this capture's relaxation probably includes a step from one well to another, which one pair of parabolas doesn't describe, and no phonon energy, Huang–Rhys factor, barrier or width is given. This capture is at the level (+3/+2), 3.26 eV above the valence-band top and 2.97 eV below the conduction-band bottom. That isn't among the levels above, since the state at a charge of +3 misses being stable by 0.10 eV where it comes nearest. In that state, with one unpaired electron and 46% of the atoms' spin on one C, it has 6 O at 1.39 to 3.24 Å and 4 La at 2.73 to 2.92 Å, where O had 6 La at 2.73 Å and 6 O at 3.14 Å (of which 2 La are now 2.95 to 3.03 Å away), and 2 O atoms have moved 1.7 to 1.8 Å towards the defect's site.", "Much of the conduction-band bottom lies on La, whose 4f levels r²SCAN misplaces, so the defect's levels are less sure than usual. At a charge of +6 the correction for the cell's size is 2.5 eV. It takes the charge as a point, and hasn't been tested here at so high a charge, so what rests on that state is less sure than usual.", "In our tests on oxides of Zn, Cd or main-group metals, DD-RSH-CAM's gap was usually wider than the measured one, in nine of them by 0.7 eV on average. So this gap may be too wide, and levels may lie nearer one edge or both than is given.", "The search can miss holes that are trapped on separate anions, and the hybrid was given a further start for them only where its notes say so, on one choice of atoms. So a state with several holes may lie lower than any here, by some tenths of an eV or more, which would move or add levels on the valence band's side."]}, "run_times": ["HSE06 single point, with a search for lower states, in our DFT code (60 atoms): 14 s on one H200.", "HSE06 relaxation, with a search for lower states, in our DFT code (60 atoms): 13 s on one H200.", "HSE06 band edges of the host in our DFT code (5 atoms): 12 s on 16 vCPUs (AMD EPYC).", "HSE06 relaxation of the host's own cell in our DFT code (5 atoms): 23 s on 8 vCPUs (AMD EPYC).", "HSE06 band edges of the host in our DFT code (5 atoms): 26 s on 8 vCPUs (AMD EPYC).", "HSE06 relaxation, with a search for lower states, in our DFT code, 10 runs (60 atoms): 339 to 2,577 s each on 8 vCPUs (AMD EPYC, Intel Xeon).", "DD-RSH-CAM single point, with a search for lower states, in our DFT code (60 atoms): 18 s on one H200.", "DD-RSH-CAM relaxation, with a search for lower states, in our DFT code (60 atoms): 15 s on one H200.", "DD-RSH-CAM band edges of the host in our DFT code (5 atoms): 14 s on 16 vCPUs (AMD EPYC).", "DD-RSH-CAM relaxation of the host's own cell in our DFT code (5 atoms): 40 s on 8 vCPUs (Intel Xeon).", "DD-RSH-CAM band edges of the host in our DFT code (5 atoms): 98 s on 8 vCPUs (Intel Xeon).", "DD-RSH-CAM relaxation, with a search for lower states, in our DFT code, 10 runs (60 atoms): 878 to 7,996 s each on 8 vCPUs (AMD EPYC, Intel Xeon).", "HSE06 single point, with a search for lower states, in our DFT code (60 atoms): 297 s on 8 vCPUs (Intel Xeon).", "DD-RSH-CAM single point, with a search for lower states, in our DFT code (60 atoms): 811 s on 8 vCPUs (AMD EPYC).", "HSE06 single point of a reference in our DFT code, 2 runs (2 to 4 atoms): 10 to 24 s each on 8 vCPUs (AMD EPYC).", "r²SCAN single point, with a search for lower states, in our DFT code, 7 runs (60 atoms): 53 to 466 s each on 8 vCPUs (AMD EPYC, Intel Xeon).", "r²SCAN single point of a reference in our DFT code, 2 runs (2 to 4 atoms): 4 to 9 s each on 8 vCPUs (AMD EPYC).", "G₀W₀ of the host in our DFT code (5 atoms): 14 s on 16 vCPUs (AMD EPYC).", "G₀W₀ of a doped supercell in our DFT code, 3 runs (60 atoms): 142 to 749 s each on 16 vCPUs (Intel Xeon)."]}